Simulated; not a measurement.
{"formula": "RhAuBi4", "space_group": "P4/mmm", "property": "relaxed structure and formation energy", "method": {"name": "r²SCAN+rVV10", "program": "dft", "known_error": "On compounds with a large volume per atom in our tests, it missed measured formation enthalpies by 0.06 eV per atom and volumes by 1.7% on average. Its competing phases and elements may have used any of our builds. Put on one zero, their energies agreed within 0.13 meV per atom in nine of ten, but about one magnetic run in fifty ended in another state."}, "notes": ["A learned potential took the relaxation's first steps, and DFT finished it. No distortion of lower symmetry was looked for, except any that an order of spins or orbitals brings, so the crystal may be unstable against one.", "The values with spin–orbit coupling rest on a further run, with no atom moved. All the others leave it out. In our tests on four compounds of Pb, formation energies lay 0.12 eV per atom below measured enthalpies on average without the coupling, and 0.03 below with it.", "The hull is built from a list of measured and predicted phases of these elements, in the same method. Most of those were relaxed by a learned potential and then loosely by DFT, which in a few left the potential's cell as it was.", "In our tests the cohesive energies of 22 transition metals missed by 0.4 eV per atom on average, and a compound carries its elements' errors in proportion.", "Without spin–orbit coupling, which lowers free atoms of Tl, Pb, Bi and Po, the cohesive energy is too high.", "The states at the Fermi level are averaged over about 0.1 eV.", "The formation energy is relative to fcc Rh, fcc Au and rhombohedral Bi.", "Our list of phases has no other structure of this formula, so none was compared."], "structure": {"cell": {"a": 4.793, "c": 6.881}, "sites": [["Rh", "1a", 0, 0, 0], ["Au", "1d", 0.5, 0.5, 0.5], ["Bi", "4i", 0, 0.5, 0.2361]], "relaxed_in": "r²SCAN+rVV10", "before_relaxation": {"source": "a calculated one from the Alexandria database", "space_group": "P4/mmm", "cell": {"a": 4.861, "c": 6.971}, "sites": [["Rh", "1a", 0, 0, 0], ["Au", "1d", 0.5, 0.5, 0.5], ["Bi", "4i", 0, 0.5, 0.235]]}}, "values": {"formation_energy_eV_per_atom": -0.088, "energy_above_hull_meV_per_atom": 30, "cohesive_energy_eV_per_atom": 3.39, "band_gap_eV": 0.0, "states_at_fermi_level_per_eV_per_atom": 0.33, "unenhanced_sommerfeld_coefficient_mJ_per_K2_per_mol_of_atoms": 0.78, "density_g_per_cm3": 11.93, "volume_Å3_per_atom": 26.35, "magnetic_order": "none", "formation_energy_with_spin_orbit_eV_per_atom": -0.026, "band_gap_with_spin_orbit_eV": 0.0, "states_at_fermi_level_with_spin_orbit_per_eV_per_atom": 0.35, "dimensions_of_bonding": 3, "is_polar": false, "nearest_neighbours_Å": {"Rh–Bi": 2.9, "Au–Bi": 3.01}, "neighbours": {"Rh": "8 Bi at 2.90 Å [cube]", "Au": "8 Bi at 3.01 Å [cube]", "Bi": "2 Rh at 2.90 Å, 2 Au at 3.01 Å and 5 Bi (1 at 3.25 and 4 at 3.39 Å)"}, "lowest_mixture_of_other_formulas": [{"formula": "AuBi2", "space_group": "Pa-3", "share_of_atoms": 0.5, "formation_energy_eV_per_atom": -0.003, "structure_is_by_analogy": true}, {"formula": "RhBi2", "space_group": "P2_1/c", "share_of_atoms": 0.5, "formation_energy_eV_per_atom": -0.232, "structure_is_from": "the Materials Project"}], "energy_above_that_mixture_meV_per_atom": 30}, "notes_on_the_results": {"notes": ["The relaxed crystal is itself among the listed phases, one from Alexandria.", "No lower state came from starting with parallel or opposed spins."]}, "run_times": {"relaxation_and_ground_state": ["The learned potential PET-MAD, first guess at the structure, which DFT may not use (6 atoms): 13 s on 4 vCPUs (AMD EPYC).", "r²SCAN+rVV10 single point, 8 runs: from 6 s (6 atoms, 192 k-points, light settings) to 21 s (12 atoms, 96 k-points, spin-polarised, light settings) on 4 vCPUs (AMD EPYC), summing to 88 s.", "r²SCAN+rVV10 single point, 3 runs (12 atoms, spin-polarised, light settings): from 9 s (128 k-points) to 11 s (96 k-points) on 16 vCPUs (AMD EPYC), summing to 30 s.", "r²SCAN+rVV10 relaxation (6 atoms, 256 k-points, 5 steps): 16 s on 4 vCPUs (AMD EPYC).", "r²SCAN+rVV10 single point with band energies (6 atoms, 256 k-points, bands at 149 k-points): 9 s on 16 vCPUs (AMD EPYC).", "r²SCAN+rVV10 single point with density of states (6 atoms, 108 k-points, 864-point k-mesh for the density of states): 11 s on 4 vCPUs (AMD EPYC).", "r²SCAN+rVV10+SOC single point with density of states (6 atoms, 108 k-points, 864-point k-mesh for the density of states): 11 s on 16 vCPUs (AMD EPYC).", "Together these used 22 vCPU-minutes."]}}